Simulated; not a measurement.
{"material": "β-Al₁.₂₅Ga₀.₇₅O₃/β-Al₀.₂₅Ga₁.₇₅O₃ on β-Al₀.₅Ga₁.₅O₃(−201)", "family": "junctions of β-Ga₂O₃'s alloys", "design": {"substrate": "beta-Al0.5Ga1.5O3", "face": "-201", "first": "beta-Al1.25Ga0.75O3", "second": "beta-Al0.25Ga1.75O3"}, "junction": "β-Al₁.₂₅Ga₀.₇₅O₃/β-Al₀.₂₅Ga₁.₇₅O₃ on β-Al₀.₅Ga₁.₅O₃(−201)", "structure": "β-gallia", "substrate": "β-Al₀.₅Ga₁.₅O₃", "face": "(−201)", "method": {"program": "dft", "version": "0.2.0 for most permittivities and relaxations of superlattices", "settings": "PAW at 520 eV. Each layer is relaxed in r²SCAN as a strained bulk crystal. Its band edges are those of a dielectric-dependent hybrid, which is PBE0 with its share of exact exchange set once to the inverse of the layer's electronic permittivity in r²SCAN. r²SCAN adds the shifts from a finer k-mesh and from spin–orbit coupling. The potentials at the atoms of an r²SCAN superlattice line up the two layers, whose middles are held while the interfaces relax, and the barriers are the mean of its two interfaces'."}, "check_against_measurements": {"summary": "The barrier for electrons was compared with 10 measured junctions of β-(Al,Ga)₂O₃ on β-Ga₂O₃ (Bhuiyan et al., 2020, 2021 and 2023; Wakabayashi et al., 2018), each a valence offset from photoemission plus measured gaps, with up to 52% Al, which was rounded to eighths. Its mean error was 0.07 eV in a value and 0.12 eV in a change between two junctions, but nine of the ten come from one laboratory and are uncertain by 0.15 to 0.2 eV, and four are on (100), which isn't offered here since its calculated value depends by up to 0.2 eV on where the alloy's cell is cut. The barrier for holes, on which the type of alignment rests, failed its check, and the face's effect, alloys with In or more Al, other substrates and the gaps are unchecked.", "properties": {"barrier for electrons": {"bar": "met", "least_change_taken_as_resolved": "0.2 eV"}}, "failed": {"barrier for holes": "an error in a change of 0.133 eV, against a bar of 0.06 and 0.125 for predicting no change"}}, "warnings": "An alloy is one small ordered cell, the interfaces are undoped, and the atoms don't vibrate. Whether a layer could be grown, or would relax its strain, separate or take another structure, is untested.", "definitions": "The barrier for electrons is the second layer's conduction edge less the first's, and that for holes is the first's valence edge less the second's. Of the four methods, the last is the result, and the only one that the check against measurements speaks of. The substrate only sets the lattice in the plane. Strain is positive under tension, against a lattice that in an alloy is interpolated linearly between calculated ones.", "barriers_from_the_first_layer_into_the_second_eV": {"r²SCAN": {"electrons": -0.81, "holes": -0.018}, "HSE06": {"electrons": -0.756, "holes": -0.048}, "dielectric-dependent hybrid": {"electrons": -0.882, "holes": -0.272}, "that hybrid with spin–orbit coupling": {"electrons": -0.882, "holes": -0.272}}, "calculated_alignment": "straddling (type I)", "layers": [{"material": "β-Al₁.₂₅Ga₀.₇₅O₃", "is_an_ordered_model_of_an_alloy": true, "strains_along_the_cell_vectors_in_the_plane_percent": [1.43, 1.66], "principal_strains_in_the_plane_percent": [1.43, 1.66], "strain_along_the_growth_percent": -1.03, "mean_bonds_A": {"Al–O": 1.948, "Al–O in tetrahedra": 1.792, "Ga–O in tetrahedra": 1.845}, "electronic_permittivity_r2scan": 3.27, "share_of_exact_exchange": 0.306, "orbitals_of_the_edges_r2scan": {"valence": {"O 2p": 0.978, "Al 3p": 0.007, "Ga 4p": 0.007}, "conduction": {"O 2s": 0.307, "O 2p": 0.062, "Al 3s": 0.248, "Ga 4s": 0.374}}, "gap_eV": {"r²SCAN": 4.069, "HSE06": 5.189, "dielectric-dependent hybrid": 6.515, "that hybrid with spin–orbit coupling": 6.515}, "structure_before_relaxing_A": {"symbols": ["O", "O", "O", "O", "O", "O", "O", "O", "O", "O", "O", "O", "Al", "Al", "Al", "Al", "Al", "Ga", "Ga", "Ga"], "cell": [[14.598322, 0.0, 0.0], [0.0, 3.007, 0.0], [3.326207, 0.0, 4.552312]], "positions": [[3.247297, 0.0, 0.987852], [10.546458, 1.5035, 0.987852], [12.921364, 0.0, 1.001509], [5.622203, 1.5035, 1.001509], [8.122213, 0.0, 1.206363], [15.421374, 1.5035, 1.206363], [9.802316, 0.0, 3.34595], [2.503155, 1.5035, 3.34595], [5.003165, 0.0, 3.550804], [12.302325, 1.5035, 3.550804], [14.677232, 0.0, 3.564461], [7.378071, 1.5035, 3.564461], [4.983387, 0.0, 0.027314], [12.282548, 1.5035, 0.027314], [12.941142, 0.0, 4.524998], [5.641981, 1.5035, 4.524998], [14.565063, 0.0, 1.75264], [7.265902, 1.5035, 1.75264], [3.359466, 0.0, 2.799672], [10.658627, 1.5035, 2.799672]]}, "structure_after_relaxing_A": {"symbols": ["O", "O", "O", "O", "O", "O", "O", "O", "O", "O", "O", "O", "Al", "Al", "Al", "Al", "Al", "Ga", "Ga", "Ga"], "cell": [[14.598322, 0.0, 0.0], [0.0, 3.007, 0.0], [3.415144, 0.0, 4.547057]], "positions": [[3.268025, 0.0, 0.973239], [10.613649, 1.5035, 0.954738], [13.001367, 0.0, 0.950198], [5.618732, 1.5035, 0.963672], [8.203974, 0.0, 1.15578], [15.421735, 1.5035, 1.202222], [9.814619, -0.0, 3.383386], [2.518723, 1.5035, 3.364408], [5.068945, -0.0, 3.621259], [12.388483, 1.5035, 3.583222], [14.730876, 0.0, 3.529543], [7.413174, 1.5035, 3.586368], [4.947787, -0.0, 0.011747], [12.290175, 1.5035, 0.016447], [13.071093, 0.0, 4.511622], [5.72269, 1.5035, 4.565295], [14.605851, 0.0, 1.723284], [7.296723, 1.5035, 1.71765], [3.41968, -0.0, 2.832411], [10.718356, 1.5035, 2.824084]]}}, {"material": "β-Al₀.₂₅Ga₁.₇₅O₃", "is_an_ordered_model_of_an_alloy": true, "strains_along_the_cell_vectors_in_the_plane_percent": [-0.47, -0.53], "principal_strains_in_the_plane_percent": [-0.53, -0.47], "strain_along_the_growth_percent": 0.35, "mean_bonds_A": {"Al–O": 1.939, "Ga–O": 1.99, "Ga–O in tetrahedra": 1.841}, "electronic_permittivity_r2scan": 3.66, "share_of_exact_exchange": 0.274, "orbitals_of_the_edges_r2scan": {"valence": {"O 2p": 0.985, "Ga 4p": 0.005, "Ga 3d": 0.007}, "conduction": {"O 2s": 0.315, "O 2p": 0.026, "Al 3s": 0.039, "Ga 4s": 0.605, "Ga 4p": 0.014}}, "gap_eV": {"r²SCAN": 3.241, "HSE06": 4.385, "dielectric-dependent hybrid": 5.361, "that hybrid with spin–orbit coupling": 5.361}, "structure_before_relaxing_A": {"symbols": ["O", "O", "O", "O", "O", "O", "O", "O", "O", "O", "O", "O", "Al", "Ga", "Ga", "Ga", "Ga", "Ga", "Ga", "Ga"], "cell": [[14.598322, 0.0, 0.0], [0.0, 3.007, 0.0], [3.422756, 0.0, 4.685411]], "positions": [[3.268248, 0.0, 1.016734], [10.567409, 1.5035, 1.016734], [12.942605, 0.0, 1.03079], [5.643444, 1.5035, 1.03079], [8.147798, 0.0, 1.241634], [15.446959, 1.5035, 1.241634], [9.87328, 0.0, 3.443777], [2.574119, 1.5035, 3.443777], [5.078473, 0.0, 3.654621], [12.377634, 1.5035, 3.654621], [14.75283, 0.0, 3.668677], [7.453669, 1.5035, 3.668677], [4.983966, 0.0, 0.028112], [12.283127, 1.5035, 0.028112], [13.037112, 0.0, 4.657299], [5.737951, 1.5035, 4.657299], [14.602234, 0.0, 1.803883], [7.303073, 1.5035, 1.803883], [3.418844, 0.0, 2.881528], [10.718005, 1.5035, 2.881528]]}, "structure_after_relaxing_A": {"symbols": ["O", "O", "O", "O", "O", "O", "O", "O", "O", "O", "O", "O", "Al", "Ga", "Ga", "Ga", "Ga", "Ga", "Ga", "Ga"], "cell": [[14.598322, 0.0, 0.0], [0.0, 3.007, 0.0], [3.404206, 0.0, 4.687867]], "positions": [[3.328564, -0.0, 0.993766], [10.549824, 1.5035, 1.030068], [12.950328, -0.0, 1.036238], [5.622364, 1.5035, 0.972536], [8.117646, 0.0, 1.248606], [15.468767, 1.5035, 1.230931], [9.805496, -0.0, 3.491814], [2.575332, 1.5035, 3.445048], [5.09947, -0.0, 3.630548], [12.334826, 1.5035, 3.653996], [14.733938, -0.0, 3.677479], [7.479793, 1.5035, 3.688152], [4.988326, 0.0, 0.006388], [12.291241, 1.5035, 0.018621], [12.985334, -0.0, 4.684959], [5.743693, 1.5035, 4.671297], [14.599385, 0.0, 1.821535], [7.243171, 1.5035, 1.829405], [3.440227, -0.0, 2.85459], [10.667558, 1.5035, 2.892692]]}}], "superlattice": {"thicknesses_A": {"β-Al₀.₂₅Ga₁.₇₅O₃": 14.1, "β-Al₁.₂₅Ga₀.₇₅O₃": 13.6}, "atoms_held": [1, 4, 7, 10, 13, 16, 19, 22, 25, 28, 31, 34, 37, 40, 43, 46, 49, 52, 55, 58, 61, 64, 67, 70, 73, 76, 79, 82, 85, 88, 91, 94, 97, 100, 103, 106, 109, 112, 115, 118], "structure_before_relaxing_A": {"symbols": ["O", "O", "O", "O", "O", "O", "O", "O", "O", "O", "O", "O", "O", "O", "O", "O", "O", "O", "O", "O", "O", "O", "O", "O", "O", "O", "O", "O", "O", "O", "O", "O", "O", "O", "O", "O", "Al", "Al", "Al", "Ga", "Ga", "Ga", "Ga", "Ga", "Ga", "Ga", "Ga", "Ga", "Ga", "Ga", "Ga", "Ga", "Ga", "Ga", "Ga", "Ga", "Ga", "Ga", "Ga", "Ga", "O", "O", "O", "O", "O", "O", "O", "O", "O", "O", "O", "O", "O", "O", "O", "O", "O", "O", "O", "O", "O", "O", "O", "O", "O", "O", "O", "O", "O", "O", "O", "O", "O", "O", "O", "O", "Al", "Al", "Al", "Al", "Al", "Al", "Al", "Al", "Al", "Al", "Al", "Al", "Al", "Al", "Al", "Ga", "Ga", "Ga", "Ga", "Ga", "Ga", "Ga", "Ga", "Ga"], "cell": [[14.598322, 0.0, 0.0], [0.0, 3.007, 0.0], [5.859728, 0.0, 27.704772]], "positions": [[3.328564, 0.0, 0.993766], [6.73277, 0.0, 5.681633], [10.136976, 0.0, 10.3695], [10.549824, 1.5035, 1.030068], [13.95403, 1.5035, 5.717935], [2.759914, 1.5035, 10.405802], [12.950328, 0.0, 1.036238], [1.756212, 0.0, 5.724105], [5.160418, 0.0, 10.411972], [5.622364, 1.5035, 0.972536], [9.02657, 1.5035, 5.660403], [12.430776, 1.5035, 10.34827], [8.117646, 0.0, 1.248606], [11.521852, 0.0, 5.936473], [14.926058, 0.0, 10.62434], [0.870445, 1.5035, 1.230931], [4.274651, 1.5035, 5.918798], [7.678857, 1.5035, 10.606665], [9.805496, 0.0, 3.491814], [13.209702, 0.0, 8.179681], [16.613908, 0.0, 12.867548], [2.575332, 1.5035, 3.445048], [5.979538, 1.5035, 8.132915], [9.383744, 1.5035, 12.820782], [5.09947, 0.0, 3.630548], [8.503676, 0.0, 8.318415], [11.907882, 0.0, 13.006282], [12.334826, 1.5035, 3.653996], [15.739032, 1.5035, 8.341863], [4.544916, 1.5035, 13.02973], [14.733938, 0.0, 3.677479], [3.539822, 0.0, 8.365346], [6.944028, 0.0, 13.053213], [7.479793, 1.5035, 3.688152], [10.883999, 1.5035, 8.376019], [14.288205, 1.5035, 13.063886], [4.988326, 0.0, 0.006388], [8.392532, 0.0, 4.694255], [11.796738, 0.0, 9.382122], [12.291241, 1.5035, 0.018621], [1.097125, 1.5035, 4.706488], [4.501331, 1.5035, 9.394355], [12.985334, 0.0, 4.684959], [16.38954, 0.0, 9.372826], [5.195424, 0.0, 14.060693], [5.743693, 1.5035, 4.671297], [9.147899, 1.5035, 9.359164], [12.552105, 1.5035, 14.047031], [14.599385, 0.0, 1.821535], [3.405269, 0.0, 6.509402], [6.809475, 0.0, 11.197269], [7.243171, 1.5035, 1.829405], [10.647377, 1.5035, 6.517272], [14.051583, 1.5035, 11.205139], [3.440227, 0.0, 2.85459], [6.844433, 0.0, 7.542457], [10.248639, 0.0, 12.230324], [10.667558, 1.5035, 2.892692], [14.071764, 1.5035, 7.580559], [2.877648, 1.5035, 12.268426], [13.480643, 0.0, 15.03684], [16.895787, 0.0, 19.583897], [5.712609, 0.0, 24.130954], [6.227945, 1.5035, 15.018339], [9.643089, 1.5035, 19.565396], [13.058233, 1.5035, 24.112453], [8.615663, 0.0, 15.013799], [12.030807, 0.0, 19.560856], [15.445951, 0.0, 24.107913], [15.83135, 1.5035, 15.027273], [4.648172, 1.5035, 19.57433], [8.063316, 1.5035, 24.121387], [3.81827, 0.0, 15.219381], [7.233414, 0.0, 19.766438], [10.648558, 0.0, 24.313495], [11.036031, 1.5035, 15.265823], [14.451175, 1.5035, 19.81288], [17.866319, 1.5035, 24.359937], [5.428915, 0.0, 17.446987], [8.844059, 0.0, 21.994044], [12.259203, 0.0, 26.541101], [12.731341, 1.5035, 17.428009], [16.146485, 1.5035, 21.975066], [19.561629, 1.5035, 26.522123], [15.281563, 0.0, 17.68486], [18.696707, 0.0, 22.231917], [7.513529, 0.0, 26.778974], [8.002779, 1.5035, 17.646823], [11.417923, 1.5035, 22.19388], [14.833067, 1.5035, 26.740937], [10.345172, 0.0, 17.593144], [13.760316, 0.0, 22.140201], [17.17546, 0.0, 26.687258], [17.625792, 1.5035, 17.649969], [6.442614, 1.5035, 22.197026], [9.857758, 1.5035, 26.744083], [15.160405, 0.0, 14.075348], [3.977227, 0.0, 18.622405], [7.392371, 0.0, 23.169462], [7.904471, 1.5035, 14.080048], [11.319615, 1.5035, 18.627105], [14.734759, 1.5035, 23.174162], [8.685389, 0.0, 18.575223], [12.100533, 0.0, 23.12228], [15.515677, 0.0, 27.669337], [15.935308, 1.5035, 18.628896], [19.350452, 1.5035, 23.175953], [2.307546, 1.5035, 0.018238], [10.220147, 0.0, 15.786885], [13.635291, 0.0, 20.333942], [17.050435, 0.0, 24.880999], [17.509341, 1.5035, 15.781251], [6.326163, 1.5035, 20.328308], [9.741307, 1.5035, 24.875365], [13.632298, 0.0, 16.896012], [17.047442, 0.0, 21.443069], [5.864264, 0.0, 25.990126], [6.332652, 1.5035, 16.887685], [9.747796, 1.5035, 21.434742], [13.16294, 1.5035, 25.981799]]}, "structure_after_relaxing_A": {"symbols": ["O", "O", "O", "O", "O", "O", "O", "O", "O", "O", "O", "O", "O", "O", "O", "O", "O", "O", "O", "O", "O", "O", "O", "O", "O", "O", "O", "O", "O", "O", "O", "O", "O", "O", "O", "O", "Al", "Al", "Al", "Ga", "Ga", "Ga", "Ga", "Ga", "Ga", "Ga", "Ga", "Ga", "Ga", "Ga", "Ga", "Ga", "Ga", "Ga", "Ga", "Ga", "Ga", "Ga", "Ga", "Ga", "O", "O", "O", "O", "O", "O", "O", "O", "O", "O", "O", "O", "O", "O", "O", "O", "O", "O", "O", "O", "O", "O", "O", "O", "O", "O", "O", "O", "O", "O", "O", "O", "O", "O", "O", "O", "Al", "Al", "Al", "Al", "Al", "Al", "Al", "Al", "Al", "Al", "Al", "Al", "Al", "Al", "Al", "Ga", "Ga", "Ga", "Ga", "Ga", "Ga", "Ga", "Ga", "Ga"], "cell": [[14.598322, 0.0, 0.0], [0.0, 3.007, 0.0], [5.859728, 0.0, 27.704772]], "positions": [[3.298881, -0.0, 1.004979], [6.73277, 0.0, 5.681633], [10.130223, -0.0, 10.371783], [10.513559, 1.5035, 1.015537], [13.95403, 1.5035, 5.717935], [2.762746, 1.5035, 10.402445], [12.94086, -0.0, 1.046076], [1.756212, 0.0, 5.724105], [5.164421, -0.0, 10.415015], [5.633055, 1.5035, 1.003417], [9.02657, 1.5035, 5.660403], [12.424925, 1.5035, 10.343043], [8.170733, 0.0, 1.221763], [11.521852, 0.0, 5.936473], [14.926193, 0.0, 10.618944], [0.914521, 1.5035, 1.21901], [4.274651, 1.5035, 5.918798], [7.674116, 1.5035, 10.59379], [9.80561, 0.0, 3.488231], [13.209702, 0.0, 8.179681], [16.62141, 0.0, 12.855176], [2.577068, 1.5035, 3.455191], [5.979538, 1.5035, 8.132915], [9.327987, 1.5035, 12.818434], [5.097413, -0.0, 3.635402], [8.503676, 0.0, 8.318415], [11.859001, -0.0, 13.009779], [12.329136, 1.5035, 3.652594], [15.739032, 1.5035, 8.341863], [4.581903, 1.5035, 12.998055], [14.734395, 0.0, 3.665225], [3.539822, 0.0, 8.365346], [7.010642, 0.0, 13.054287], [7.484947, 1.5035, 3.678584], [10.883999, 1.5035, 8.376019], [14.262432, 1.5035, 13.043325], [4.974429, -0.0, 0.052161], [8.392532, 0.0, 4.694255], [11.792172, 0.0, 9.379827], [12.254629, 1.5035, 0.032204], [1.097125, 1.5035, 4.706488], [4.505533, 1.5035, 9.394342], [12.984882, 0.0, 4.678353], [16.38954, 0.0, 9.372826], [5.257754, 0.0, 14.015631], [5.744536, 1.5035, 4.667674], [9.147899, 1.5035, 9.359164], [12.505977, 1.5035, 14.043156], [14.618614, 0.0, 1.801063], [3.405269, 0.0, 6.509402], [6.817148, 0.0, 11.2003], [7.288844, 1.5035, 1.812571], [10.647377, 1.5035, 6.517272], [14.046816, 1.5035, 11.18638], [3.437628, -0.0, 2.867088], [6.844433, 0.0, 7.542457], [10.198373, -0.0, 12.233468], [10.665357, 1.5035, 2.884835], [14.071764, 1.5035, 7.580559], [2.895974, 1.5035, 12.26107], [13.514292, 0.0, 15.025749], [16.895787, 0.0, 19.583897], [5.718675, 0.0, 24.131549], [6.26949, 1.5035, 15.033035], [9.643089, 1.5035, 19.565396], [13.055037, 1.5035, 24.115486], [8.630654, 0.0, 15.001323], [12.030807, 0.0, 19.560856], [15.441834, 0.0, 24.105242], [15.821557, 1.5035, 14.996211], [4.648172, 1.5035, 19.57433], [8.068227, 1.5035, 24.127416], [3.765495, -0.0, 15.244127], [7.233414, 0.0, 19.766438], [10.647437, -0.0, 24.317616], [10.995771, 1.5035, 15.281514], [14.451175, 1.5035, 19.81288], [17.868353, 1.5035, 24.37343], [5.427911, -0.0, 17.44833], [8.844059, 0.0, 21.994044], [12.248495, -0.0, 26.551576], [12.730765, 1.5035, 17.419371], [16.146485, 1.5035, 21.975066], [19.621284, 1.5035, 26.532015], [15.28307, 0.0, 17.681889], [18.696707, 0.0, 22.231917], [7.562915, 0.0, 26.781969], [8.008364, 1.5035, 17.6488], [11.417923, 1.5035, 22.19388], [14.789505, 1.5035, 26.77777], [10.345576, -0.0, 17.603302], [13.760316, 0.0, 22.140201], [17.106306, -0.0, 26.687481], [17.620002, 1.5035, 17.659009], [6.442614, 1.5035, 22.197026], [9.883756, 1.5035, 26.765019], [15.174706, 0.0, 14.028903], [3.977227, 0.0, 18.622405], [7.396676, 0.0, 23.171537], [7.94224, 1.5035, 14.066851], [11.319615, 1.5035, 18.627105], [14.730681, 1.5035, 23.174513], [8.687234, -0.0, 18.581654], [12.100533, 0.0, 23.12228], [15.452741, -0.0, 27.714928], [15.934796, 1.5035, 18.632849], [19.350452, 1.5035, 23.175953], [2.356469, 1.5035, 0.025903], [10.204208, -0.0, 15.803425], [13.635291, 0.0, 20.333942], [17.040836, -0.0, 24.881384], [17.465687, 1.5035, 15.796265], [6.326163, 1.5035, 20.328308], [9.74641, 1.5035, 24.894677], [13.635289, 0.0, 16.88463], [17.047442, 0.0, 21.443069], [5.91693, 0.0, 25.989308], [6.335611, 1.5035, 16.894794], [9.747796, 1.5035, 21.434742], [13.141822, 1.5035, 25.988977]]}}, "run_times": ["r²SCAN relaxation of a strained layer in the DFT code, 2 runs (20 atoms): 41 to 54 s each on 16 vCPUs (AMD EPYC).", "r²SCAN bands and permittivity of a strained layer in the DFT code, 2 runs (20 atoms): 42 to 69 s each on 16 vCPUs (AMD EPYC).", "r²SCAN, HSE06, dielectric-dependent hybrid and spin–orbit levels of a strained layer in the DFT code, 2 runs (20 atoms): 38 to 61 s each on 16 vCPUs (AMD EPYC).", "r²SCAN relaxation of the superlattice (120 atoms): 55 s on 16 vCPUs (AMD EPYC)."]}